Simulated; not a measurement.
{"formula": "RuAsP", "space_group": "Pmn2_1", "property": "point defect", "of": {"defect": "C on P's site"}, "method": {"name": "HSE06 supercell at one k-point, with the atoms held where r²SCAN left them after a search in PBEsol, and corrected for its size", "program": "VASP 6.6.1, with our DFT code for the band gap and the permittivities, and pydefect 0.10.1 for the correction"}, "notes": ["Charges from +1 to −1 were calculated, in a supercell of 48 atoms whose images lie 10.0 Å apart. There, at one mean-value k-point, away from Γ, VASP relaxed nine defect structures with PBEsol, and then, with r²SCAN, the best at each charge that the defect held. A relaxation stops, often at its first step in the second functional, once it is predicted to gain under 4 meV more in the first or 8 meV in the second, and that gain is counted. One that runs out of steps may have up to 50 meV left. The size correction (after Kumagai and Oba) uses a static permittivity of 28 to 34 by axis.", "Only the nearest neighbours are listed, so longer bonds may be left out."], "caution": "Some of these results are doubtful; see the notes after them.", "values": {"host_band_gap_eV": 1.0}, "structure": {"cell": {"a": 2.946, "b": 6.063, "c": 5.273}, "sites": [["Ru", "2a", 0, 0.236, 0], ["As", "2a", 0, 0.6229, 0.1542], ["P", "2a", 0, 0.8838, 0.8204]], "relaxed_in": "r²SCAN", "starting_structure": "a calculated one from the Open Quantum Materials Database"}, "ground_state": {"method": "r²SCAN", "program": "our DFT code", "energy_above_hull_meV_per_atom": 6, "magnetic_order": "none"}, "notes_on_the_results": {"notes": ["VASP then ran HSE06 on two of the defect's structures and on the perfect cell, with the atoms held. Those are the states that were stable in r²SCAN or might become so, and the hybrid hasn't tested any other charge. The valence-band top is the perfect cell's highest level, moved by r²SCAN's step from its k-point to the true top, and the gap of 1.0 eV is HSE06's by our DFT code.", "As the Fermi level rises through the gap, the defect's charge seems to go from +1 to −1. (+1/−1) isn't settled: at a charge of 0, not every starting structure settled in the search for a distortion that traps its electron. Whatever that state's energy, the charges +1 and −1 cross 0.65 eV above the valence-band top and 0.34 eV below the conduction-band bottom, so the donor level is at least that deep. The charge of −1 may not be stable at all, since the state at a charge of 0 may lie lower.", "Counting from the valence-band top, the study from r²SCAN's energies, in the same gap, has (+1/−1) unsettled at 0.66 eV.", "At a charge of −1, it has 1 As at 2.07 Å and 3 Ru at 2.25 Å, where P had 3 Ru at 2.35 Å and 1 As at 2.37 Å. At a charge of +1, it has 2 Ru at 1.99 Å and 1 As at 1.99 Å, where P had 3 Ru at 2.35 Å and 1 As at 2.37 Å (of which 1 Ru is now 3.18 Å away), and lies 0.8 Å off the site.", "Not every starting structure settled in the search for a distortion that traps an electron at a charge of +1, so a lower state at a charge of 0 may have been missed.", "The remaining notes are on the crystal's structure and ground state.", "In r²SCAN, a gap as narrow as this crystal's is often half the real one, or less."], "on_the_method": {"known_error": "Only two deep acceptors' levels were checked, which were 0.06 and 0.13 eV deeper than measured."}}, "run_times": {"this_property": ["Our DFT code, r²SCAN single point (6 atoms, 108 k-points): 7 s on 4 vCPUs (Intel Xeon).", "Our DFT code, HSE06 single point with band energies (6 atoms, 225 k-points, bands at 7 k-points): 1.9 min on 16 vCPUs (Intel Xeon).", "Our DFT code, r²SCAN single point with band energies (6 atoms, 250 k-points, bands at 4 k-points): 13 s on 4 vCPUs (Intel Xeon).", "Our DFT code, r²SCAN DFPT Γ-point phonons, permittivity and Born charges with their ground state (6 atoms, 240 k-points, further k-points of its own for the field's response): 24 s on 16 vCPUs (AMD EPYC).", "pydefect, finite-size charge corrections, 10 runs: 2 to 3 s each on 4 vCPUs (AMD EPYC), summing to 25 s.", "Its runs, timed or not, include those on the perfect crystal, and the semilocal search for the defect's structures."]}}